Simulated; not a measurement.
{"formula": "RbHgCrF6", "space_group": "P312", "property": "relaxed structure and formation energy", "method": {"name": "r²SCAN+U (U = 1 eV on Cr)", "program": "dft", "known_error": "On oxides and halides with a U in our tests, it missed measured formation enthalpies by 0.03 eV per atom and volumes by 1% on average. Its competing phases and elements may have used any of our builds. Put on one zero, their energies agreed within 0.13 meV per atom in nine of ten, but about one magnetic run in fifty ended in another state."}, "notes": ["A learned potential took the relaxation's first steps, and DFT finished it. No distortion of lower symmetry was looked for, except any that an order of spins or orbitals brings, so the crystal may be unstable against one.", "The values with spin–orbit coupling rest on a further run, with no atom moved and the spins started along c. All the others leave it out.", "The hull is built from a list of measured and predicted phases of these elements, in the same method. Most of those were relaxed by a learned potential and then loosely by DFT, which in a few left the potential's cell as it was.", "The energies of the metals with a U, and of O₂, F₂ and Cl₂, each have a shift that is fitted to measured formation enthalpies.", "In our tests on fluorides of Cr and Co, the method favoured the metal's higher valence by about 0.2 eV per metal atom, which bears on the energy above the hull.", "The formation energy is relative to bcc Rb, solid Hg, Cr's fitted energy and F₂'s fitted energy.", "Our list of phases has no other structure of this formula, so none was compared.", "Its gap is called direct or indirect in the zone of the magnetic cell, which is twice as large as the crystal's primitive cell and folds its bands.", "In our tests on five chlorides and bromides, the gap in r²SCAN with a U was up to 1.5 eV too narrow. We have tested no fluoride, whose gap may be several eV too narrow.", "r²SCAN+U can choose the wrong magnetic order, or give one to a crystal that really has none."], "structure": {"cell": {"a": 5.743, "c": 5.788}, "sites": [["Rb", "1a", 0, 0, 0], ["Hg", "1d", "1/3", "2/3", 0.5], ["Cr", "1f", "2/3", "1/3", 0.5], ["F", "6l", 0.3984, 0.0508, 0.313]], "relaxed_in": "r²SCAN+U (U = 1 eV on Cr)", "before_relaxation": {"source": "a calculated one from the Alexandria database", "space_group": "P312", "cell": {"a": 5.867, "c": 5.732}, "sites": [["Rb", "1a", 0, 0, 0], ["Hg", "1d", "1/3", "2/3", 0.5], ["Cr", "1f", "2/3", "1/3", 0.5], ["F", "6l", 0.3996, 0.0495, 0.3082]]}}, "values": {"formation_energy_eV_per_atom": -2.591, "energy_above_hull_meV_per_atom": 23, "band_gap_eV": 2.59, "gap_is_direct": false, "least_direct_gap_eV": 2.62, "density_g_per_cm3": 4.54, "volume_Å3_per_atom": 18.37, "magnetic_order": "antiferromagnetic", "kind_of_order_is_decided_in_this_method": true, "net_moment_μB_per_formula_unit": 0.0, "formation_energy_with_spin_orbit_eV_per_atom": -2.584, "band_gap_with_spin_orbit_eV": 2.6, "dimensions_of_bonding": 3, "is_polar": false, "nearest_neighbours_Å": {"Cr–F": 1.92, "Hg–F": 2.31, "Rb–F": 2.82}, "neighbours": {"Rb": "6 F at 2.82 Å [RbF₆ octahedron, angles 83 to 104°]", "Hg": "6 F at 2.31 Å", "Cr": "6 F at 1.92 Å [CrF₆ octahedron, angles 86 to 92°]", "F": "1 Cr at 1.92 Å, 1 Hg at 2.31 Å (Cr–F–Hg 103°) and 1 Rb at 2.82 Å"}, "shortest_distances_of_other_pairs_Å": {"Hg–Cr": 3.32}, "lowest_mixture_of_other_formulas": [{"formula": "HgF2", "space_group": "Fm-3m", "share_of_atoms": 0.333, "formation_energy_eV_per_atom": -1.628, "structure_is_from": "the Materials Project"}, {"formula": "Rb2Cr5F17", "space_group": "Cmcm", "share_of_atoms": 0.333, "formation_energy_eV_per_atom": -3.085}, {"formula": "Rb2CrF5", "space_group": "Pnma", "share_of_atoms": 0.333, "formation_energy_eV_per_atom": -3.13, "structure_is_from": "the Materials Project"}], "energy_above_that_mixture_meV_per_atom": 23}, "notes_on_the_results": {"notes": ["Through its 6 F, Hg shares edges with 3 Cr. Through its 6 F, Cr shares edges with 3 Hg. That count leaves out Rb.", "Occupations of the d shells' natural orbitals, out of 1 for each spin, with U = 1 eV on Cr: Cr, majority 0.97 × 3, 0.24 × 2 and minority 0.20 × 2, 0.09 × 2, 0.08."]}, "run_times": {"relaxation_and_ground_state": ["The learned potential PET-OMat, first guess at the structure, which DFT may not use (9 atoms): 7 s on 4 vCPUs (AMD EPYC).", "r²SCAN+U single point, 8 runs: from 9 s (9 atoms, 4×4×4 k-mesh, light settings) to 46 s (9 atoms, 7×7×7 k-mesh, spin-polarised) on 4 vCPUs (Intel Xeon), summing to 3.1 min.", "r²SCAN+U single point (18 atoms, 162 k-points, spin-polarised): 52 s on 16 vCPUs (Intel Xeon).", "r²SCAN+U relaxation (9 atoms, 4×4×4 k-mesh, spin-polarised, 6 steps): 35 s on 4 vCPUs (Intel Xeon).", "r²SCAN+U single point with band energies, 3 runs (18 atoms, spin-polarised): from 12 s (16 k-points, bands at 14 k-points) to 52 s (162 k-points, bands at 89 k-points) on 16 vCPUs (Intel Xeon), summing to 1.7 min.", "r²SCAN+U+SOC single point with band energies (18 atoms, 16 k-points, bands at 14 k-points): 16 s on 16 vCPUs (AMD EPYC).", "Together these used 60 vCPU-minutes."]}}